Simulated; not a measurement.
{"formula": "LuBi3O6", "space_group": "R-3", "property": "point defect", "of": {"defect": "Lu vacancy", "site": ["Lu", "3a", 0, 0, 0]}, "method": {"name": "r²SCAN supercell at one k-point, searched from several starting structures in PBEsol, corrected for its size, and set against HSE06's band edges", "program": "VASP 6.6.1, with our DFT code for the band edges and the permittivity, and pydefect 0.10.1 for the correction", "known_error": "This sort of defect wasn't checked systematically, but donors' levels deeper than 0.1 eV were 0.4 eV from measured ones on average, and anion vacancies' 0.6 eV; formation energies were 0.5 eV off for Schottky and Frenkel pairs, nearly all in halides, and a like calculation of neutral oxygen vacancies was 0.8 eV off."}, "notes": ["The band edges are HSE06's, by our DFT code, 3.5 eV apart. Aligned by the mean electrostatic potential, HSE06's valence-band top lies 0.50 eV below r²SCAN's, and its conduction-band bottom 0.21 eV above r²SCAN's, whose gap is 2.75 eV with the supercell's settings. These values leave out spin–orbit coupling, which narrows the ground state's gap by 0.25 eV. Unless it is said below, a deep level stays put while those edges move, so its depth changes by that edge's shift.", "Only the nearest neighbours are listed, so longer bonds may be left out.", "The remaining notes are on the crystal's structure and ground state.", "With spin–orbit coupling a gap in r²SCAN is usually too narrow, so it needn't be nearer the real one than the gap without."], "caution": "Some of these results are doubtful; see the notes after them.", "values": {"stable_charges": null, "transition_levels": null, "formation_energy_with_fermi_level_at_valence_band_top_eV": null, "formation_energy_with_fermi_level_in_mid_gap_eV": null}, "structure": {"cell": {"a": 10.336, "c": 10.951}, "sites": [["Lu", "3a", 0, 0, 0], ["Lu", "3b", 0, 0, 0.5], ["Bi", "18f", 0.0494, 0.257, 0.2058], ["O", "18f", 0.021, 0.1737, 0.869], ["O", "18f", 0.0526, 0.202, 0.3921]], "relaxed_in": "r²SCAN", "starting_structure": "a calculated one from the Materials Project"}, "ground_state": {"method": "r²SCAN", "program": "our DFT code", "energy_above_hull_meV_per_atom": 67, "magnetic_order": "none"}, "notes_on_the_results": {"notes": ["Charges from +3 to −3 were calculated, in a supercell of 60 atoms whose images lie 10.3 Å apart. There, at one mean-value k-point, away from Γ, VASP relaxed 32 defect structures with PBEsol, and then, with r²SCAN, the best at each charge that the defect held. A relaxation stops, often at its first step in the second functional, once it is predicted to gain under 4 meV more in the first or 8 meV in the second, and that gain is counted. One that runs out of steps may have up to 50 meV left. The size correction (after Kumagai and Oba) uses a static permittivity of 19 to 41 by axis. Of two sites it is on the one that is lowest at a charge of −3, by 1.98 eV in PBEsol. Its other charges were started only there, and on another site its levels may differ.", "The defect's levels aren't settled, since at a charge of +1 and −1 the whole cell rearranged. Started from the same rearrangement, the perfect supercell gains nothing that matters in PBEsol, so the rearrangement is the defect's own, and reaches too far for this cell.", "The study goes on without counting those runs of the defect, so none of the numbers below is settled. That leaves no calculated state at a charge of −1, though one there may be stable. It may lie far lower, so any formation energy below may be far too high, and any charge beyond those that were calculated is a guess. As the Fermi level rises through the gap, the defect's charge goes from +1 to 0, then −3. (+1/0) lies 0.70 eV above the valence-band top and 2.76 eV below the conduction-band bottom. (0/−3) isn't settled: at a charge of −1, a state that holds its hole may be missing. The charge of 0 may not be stable at all, since the state at a charge of −2 may lie lower.", "At a charge of −3, its 6 nearest O (at first 2.22 Å away) move about 0.3 Å outwards. At a charge of 0, with one unpaired electron and 89% of the atoms' spin on two O, one O atom nearby moves 1.3 Å, and then has 1 O at 1.34 Å, while one other O atom moves 0.8 Å. At a charge of +1, its 6 nearest O (at first 2.22 Å away) move by up to 0.5 Å outwards and 0.4 Å inwards, and two O have formed a bond of 1.50 Å.", "Formation energy, not settled: −0.72 eV with the Fermi level in mid-gap (1.64 eV at the valence-band top and −5.90 eV at the conduction-band bottom), under the conditions of growth that favour the defect most, with a chemical potential, counted from the element at 0 K, of −8.00 eV for Lu, in equilibrium with O₂ gas at 1000 K and 1 bar and solid Lu₂O₃ from the Materials Project. Under the conditions that favour it least, it costs 1.56 eV more. Where the energy is below zero, the defect would form until it had moved the Fermi level. These energies put the crystal 67 meV per atom above its competing phases of other formulas, so it is taken as level with them, which narrows the chemical potentials' range or fixes them.", "At a charge of +1 the defect can capture an electron from the conduction-band bottom, which frees 2.76 eV. Its luminescence isn't settled, since its levels aren't, so these numbers are only for information. The atoms then rearrange, by 16.1 amu^½ Å in mass-weighted distance, and give 1.31 eV to phonons, so the emission peaks at 1.45 eV. Of that relaxation, 0.21 eV is the correction for the cell's size, mostly for the ions' polarisation beyond it. The motion and its forces are only those within the cell. An atom moves by 1.5 Å or more, so that distance is too long if a like site lies nearer. By the forces that set off that motion, the phonons' mean energy is 51 meV, and so the Huang–Rhys factor is 26. That makes the band 0.61 eV wide at half its height in the cold, and 0.70 eV at 300 K. The two states' parabolas cross 0.40 eV up, which is the classical barrier to capture without light. Any error in HSE06's gap passes into these energies.", "At a charge of +3, +2, +1 and 0 at least one starting structure didn't settle, or rearranged the whole cell, and is left out. At a charge of −1 or above, the vacancy's holes can bond the anions around it in many ways. So further starting structures brought those anions together, or moved one towards the empty site. The most promising new structures, if any, were also relaxed in r²SCAN, and count where it finds them clearly lower. A still lower one isn't ruled out.", "These further numbers aren't settled. A state at a charge of −2 isn't counted, since a carrier might trap itself more deeply. States at a charge of +1 and −1 aren't counted, since the whole cell rearranged. If they are counted, then by r²SCAN's own states, at +3, +1, 0, −1, −2 and −3, the metastable (−2/−3) lies 0.29 eV above the valence-band top, (+1/−1) lies 0.92 eV above the valence-band top, (−1/−3) lies 0.93 eV above the valence-band top and the metastable (−1/−2) lies 1.56 eV above the valence-band top. A carrier in a wide orbital is counted from its band edge there, and moves with it from r²SCAN to HSE06. The energy of a hole in a wide orbital depends on the cell. At its one k-point, the perfect crystal's highest filled level lies 0.10 eV below the valence-band top. At a charge of −2 the search for a trapped hole found one that is bound by 0.79 eV, but only 21% of it lies on its leading atom. The distortion that traps the hole costs 0.87 eV, so that its light would peak at 1.79 eV.", "The remaining notes are on the crystal's structure and ground state.", "Without spin–orbit coupling, a wide gap in r²SCAN of an oxide of Bi is typically within about 10% of the measured edge of absorption."]}, "run_times": {"this_property": ["Our DFT code, r²SCAN single point (20 atoms, 54 k-points): 15 s on 4 vCPUs (AMD EPYC).", "Our DFT code, HSE06 single point with band energies (20 atoms, 54 k-points, bands at 1 k-point): 2.3 min on 16 vCPUs (AMD EPYC).", "Our DFT code, r²SCAN single point with band energies (20 atoms, 54 k-points, bands at 4 k-points): 6 s on 4 vCPUs (AMD EPYC 9R45).", "Our DFT code, r²SCAN DFPT Γ-point phonons, permittivity and Born charges with their ground state (20 atoms, 54 k-points, further k-points of its own for the field's response): 3.7 min on 4 vCPUs (Intel Xeon 6975P-C).", "pydefect, finite-size charge corrections, 44 runs: 2 to 4 s each on 4 vCPUs (AMD EPYC), summing to 97 s.", "Its runs, timed or not, include those on the perfect crystal, and any on an element, but not those behind its hull of competing phases."]}}